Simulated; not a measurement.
{"formula": "KNbO3", "space_group": "P4mm", "property": "phonon spectrum", "method": {"name": "harmonic phonons by finite displacements in r²SCAN", "program": "Our DFT code for the forces and phonopy 4.13 for the interpolation, with our own scripts for the force constants and sums", "known_error": "In our tests of r²SCAN, 11 of 136 crystals with a measured structure had an imaginary mode, and in 7 crystals whose lowest mode was at 20i to 73i cm⁻¹, VASP's lay within 9 cm⁻¹ of it."}, "notes": ["The force constants are from frozen waves at 10 distinct wavevectors, on a superlattice that is at least 13 Å across.", "The LO–TO splitting is from Born charges and ε∞ found by perturbation theory in our DFT code with r²SCAN.", "The optical frequencies at Γ are without the shift of the longitudinal modes.", "The zone's boundary is listed only where a wave doubles the cell.", "The dispersion's lines are in the reciprocal axes of the conventional cell, and run from Γ up to the wave that doubles the primitive cell. A point with * is interpolated, which is least sure for the lowest branches, and can make a real mode imaginary. At ζ = 0 the longitudinal modes have their shift for that direction.", "A negative frequency is an imaginary one.", "The remaining notes are on the crystal's structure and ground state.", "The gap in r²SCAN is typically 20 to 30% too narrow, by our tests."], "caution": "Some of these results are doubtful; see the notes after them.", "structure": {"cell": {"a": 3.975, "c": 4.107}, "sites": [["K", "1a", 0, 0, 0], ["Nb", "1b", 0.5, 0.5, 0.4829], ["O", "1b", 0.5, 0.5, 0.0337], ["O", "2c", 0.5, 0, 0.5269]], "relaxed_in": "r²SCAN", "starting_structure": "a calculated one from the Materials Project"}, "values": {"has_imaginary_modes": true, "most_imaginary_frequency_cm-1": -123, "most_imaginary_at": "Γ", "highest_frequency_cm-1": 901, "optical_frequencies_at_gamma_cm-1": [-123, -123, 185, 189, 189, 275, 277, 277, 321, 494, 494, 618], "highest_longitudinal_frequency_at_gamma_cm-1": 839, "frequencies_at_zone_boundary_cm-1": {"Z": [-96, -96, 141, 141, 168, 168, 185, 209, 284, 323, 323, 443, 468, 468, 861], "R": [-47, 137, 144, 164, 173, 233, 272, 317, 333, 344, 404, 408, 432, 641, 876], "X": [-44, 126, 160, 165, 188, 198, 245, 286, 307, 332, 332, 453, 466, 598, 812], "A": [145, 147, 147, 174, 182, 182, 234, 359, 359, 414, 414, 431, 461, 656, 901], "M": [150, 156, 156, 160, 172, 260, 260, 331, 331, 406, 406, 445, 483, 589, 863]}, "dispersion_cm-1": {"(ζ, 0, 0)": {"ζ = 0": [-123, 0, 0, 0, 183, 185, 189, 274, 275, 277, 321, 411, 494, 618, 798], "ζ = 1/8*": [-95, 49, 56, 91, 183, 189, 191, 273, 281, 283, 323, 418, 489, 616, 810], "ζ = 1/4*": [-58, 89, 125, 151, 178, 193, 211, 278, 295, 296, 325, 435, 477, 610, 825], "ζ = 3/8*": [-45, 115, 157, 168, 180, 199, 234, 283, 306, 318, 328, 456, 461, 602, 820], "ζ = 1/2": [-44, 126, 160, 165, 188, 198, 245, 286, 307, 332, 332, 453, 466, 598, 812]}, "(ζ, ζ, 0)": {"ζ = 0": [-123, 0, 0, 0, 183, 185, 189, 274, 275, 277, 321, 411, 494, 618, 798], "ζ = 1/8*": [68, 79, 109, 120, 181, 183, 199, 271, 287, 294, 324, 421, 496, 614, 810], "ζ = 1/4": [119, 126, 170, 175, 204, 212, 239, 287, 312, 323, 336, 439, 500, 601, 833], "ζ = 3/8*": [146, 153, 161, 167, 180, 251, 254, 322, 326, 374, 383, 446, 493, 590, 854], "ζ = 1/2": [150, 156, 156, 160, 172, 260, 260, 331, 331, 406, 406, 445, 483, 589, 863]}, "(0, 0, ζ)": {"ζ = 0": [-123, -123, 0, 0, 0, 189, 189, 191, 275, 277, 277, 422, 494, 494, 839], "ζ = 1/8*": [-117, -117, 44, 44, 70, 187, 187, 192, 277, 282, 282, 424, 492, 492, 850], "ζ = 1/4*": [-105, -105, 88, 88, 131, 181, 181, 196, 280, 296, 296, 431, 484, 484, 866], "ζ = 3/8*": [-97, -97, 125, 125, 172, 174, 174, 203, 283, 314, 314, 439, 473, 473, 866], "ζ = 1/2": [-96, -96, 141, 141, 168, 168, 185, 209, 284, 323, 323, 443, 468, 468, 861]}}, "density_of_states": {"bin_width_cm-1": 50, "percent_of_modes": [1, 2, 8, 22, 12, 8, 11, 6, 8, 7, 0, 1, 5, 0, 0, 0, 2, 4, 0], "percent_imaginary": 1.4}, "mean_frequency_cm-1": null, "zero_point_energy_meV_per_atom": null, "vibrational_entropy_J_per_K_mol_atoms": null, "isochoric_heat_capacity_J_per_K_mol_atoms": null}, "measured": ["The measured highest Raman-active phonon that isn't an LO mode is about 602 cm⁻¹, at room temperature, by Raman scattering, on a polycrystal, for the crystal whose published structure has space group Amm2 (Zhang et al., Nanomaterials, 2021).", "A measured frequency includes anharmonicity, which a harmonic one leaves out, and a mode that the measurement doesn't see can lie higher.", "Measured on KNbO3 (orthorhombic perovskite, Amm2): highest zone-centre phonon 601 cm⁻¹ (ceramic, Raman).", "Measured on KNbO3 (orthorhombic perovskite, Amm2): highest zone-centre phonon 600 cm⁻¹ (ceramic, 300 K, Raman)."], "ground_state": {"method": "r²SCAN", "program": "our DFT code", "energy_above_hull_meV_per_atom": 0, "magnetic_order": "none"}, "notes_on_the_results": {"notes": ["There are imaginary modes at 5 of the 10 wavevectors that were calculated. The lowest calculated mode is 123i cm⁻¹ at Γ. It has 63% of its kinetic energy on O and 36% on Nb, and moves the atoms mostly perpendicular to c. O moves furthest. So the crystal would distort at 0 K, unless zero-point motion prevents it. Heat can make such a structure stable, which harmonic phonons can't show.", "The sums over the modes don't count as values, since they need every mode to be real. With every imaginary mode, which is 1.4% of all, taken as a real one of the same size, the sums over the zone give a mean frequency of 324 cm⁻¹, a zero-point energy of 60.2 meV per atom, and at 298 K an entropy of 21.2 and a heat capacity of 20.0 J/(K·mol of atoms). The lowest gap in the spectrum runs from 656 to 798 cm⁻¹."]}, "run_times": {"this_property": ["Our DFT code, r²SCAN single point, 9 runs (5 atoms, 8×8×8 k-mesh): 22 to 35 s each on 4 vCPUs (Intel Xeon), summing to 4.2 min.", "Our DFT code, r²SCAN single point, 48 runs: from 10 s (10 atoms, 256 k-points) to 40 s (20 atoms, 128 k-points) on 16 vCPUs (Intel Xeon), summing to 17 min.", "Our DFT code, r²SCAN DFPT permittivity and Born charges with their ground state (5 atoms, 250 k-points, further k-points of its own for the field's response): 35 s on 4 vCPUs (Intel Xeon).", "phonopy, phonon spectrum and thermal properties from given force constants (5 atoms): 1 s on 4 vCPUs (AMD EPYC).", "phonopy, phonon density of states from given force constants (5 atoms): 1 s on 4 vCPUs (AMD EPYC).", "phonopy, phonon dispersion from given force constants (5 atoms): 1 s on 4 vCPUs (AMD EPYC).", "Together these used 4.7 vCPU-hours."]}}